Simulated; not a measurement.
{"formula": "Rb2CrBr6", "space_group": "Fm-3m", "property": "relaxed structure and formation energy", "method": {"name": "r²SCAN+U+rVV10 (U = 1 eV on Cr)", "program": "dft", "known_error": "On oxides and halides with a U in our tests, it missed measured formation enthalpies by 0.03 eV per atom and volumes by 2% on average. Its competing phases and elements may have used any of our builds. Put on one zero, their energies agreed within 0.13 meV per atom in nine of ten, but about one magnetic run in fifty ended in another state."}, "notes": ["A learned potential took the relaxation's first steps, and DFT finished it. No distortion of lower symmetry was looked for, except any that an order of spins or orbitals brings, so the crystal may be unstable against one.", "The hull is built from a list of measured and predicted phases of these elements, in the same method. Most of those were relaxed by a learned potential and then loosely by DFT, which in a few left the potential's cell as it was.", "The energies of the metals with a U, and of O₂, F₂ and Cl₂, each have a shift that is fitted to measured formation enthalpies.", "The states at the Fermi level are averaged over about 0.1 eV.", "The formation energy is relative to bcc Rb, Cr's fitted energy and solid Br₂.", "Our list of phases has no other structure of this formula, so none was compared.", "r²SCAN+U+rVV10 can choose the wrong magnetic order, or give one to a crystal that really has none."], "caution": "Some of these results are doubtful; see the notes after them.", "values": {"formation_energy_eV_per_atom": -1.319, "energy_above_hull_meV_per_atom": 57, "band_gap_eV": 0.0, "states_at_fermi_level_per_eV_per_atom": 0.85, "unenhanced_sommerfeld_coefficient_mJ_per_K2_per_mol_of_atoms": 1.99, "density_g_per_cm3": 4.28, "volume_Å3_per_atom": 30.27, "magnetic_order": "antiferromagnetic", "kind_of_order_is_decided_in_this_method": false, "net_moment_μB_per_formula_unit": 0.0, "dimensions_of_bonding": 3, "is_polar": false, "nearest_neighbours_Å": {"Cr–Br": 2.5, "Rb–Br": 3.64}, "neighbours": {"Rb": "12 Br at 3.64 Å [RbBr₁₂ cuboctahedron]", "Cr": "6 Br at 2.50 Å [CrBr₆ octahedron]", "Br": "1 Cr at 2.50 Å and 4 Rb at 3.64 Å"}, "lowest_mixture_of_other_formulas": [{"formula": "Rb3Cr2Br9", "space_group": "P6_3/mmc", "share_of_atoms": 0.778, "formation_energy_eV_per_atom": -1.466, "structure_is_by_analogy": true}, {"formula": "RbBr3", "space_group": "Pnma", "share_of_atoms": 0.222, "formation_energy_eV_per_atom": -1.063, "structure_is_by_analogy": true}], "energy_above_that_mixture_meV_per_atom": 57}, "structure": {"cell": {"a": 10.29}, "sites": [["Rb", "8c", 0.25, 0.25, 0.25], ["Cr", "4a", 0, 0, 0], ["Br", "24e", 0.2429, 0, 0]], "relaxed_in": "r²SCAN+U+rVV10 (U = 1 eV on Cr)", "before_relaxation": {"source": "a calculated one from the Alexandria database", "space_group": "Fm-3m", "cell": {"a": 10.633}, "sites": [["Rb", "8c", 0.25, 0.25, 0.25], ["Cr", "4a", 0, 0, 0], ["Br", "24e", 0.2342, 0, 0]]}}, "notes_on_the_results": {"notes": ["The relaxed crystal is itself among the listed phases, one built by analogy with a form of Rb₂MoBr₆.", "The magnetic order is undecided, since the lowest states are too close to rank with confidence.", "Occupations of the d shells' natural orbitals, out of 1 for each spin, with U = 1 eV on Cr: Cr, majority 0.99 × 3, 0.42 × 2 and minority 0.26 × 2, 0.08 × 3.", "The electrons with a U may settle in several states, and this is the lowest that a search found in this cell.", "The crystal comes out as a metal with its U, which suits insulators: a U favours moments, and an order of charges or orbitals that would open a gap can be missed."]}, "run_times": {"relaxation_and_ground_state": ["The learned potential PET-OMat, first guess at the structure, which DFT may not use (9 atoms): 8 s on 4 vCPUs (AMD EPYC).", "r²SCAN+U+rVV10 single point, 21 runs (spin-polarised): from 10 s (9 atoms, 3×3×3 k-mesh) to 27 s (18 atoms, 36 k-points, light settings) on 4 vCPUs (Intel Xeon), summing to 6.1 min.", "r²SCAN+U+rVV10 single point, 6 runs (spin-polarised): from 7 s (9 atoms, 432 k-points) to 26 s (18 atoms, 216 k-points) on 16 vCPUs (Intel Xeon), summing to 78 s.", "r²SCAN+U+rVV10 search for the lowest filling of the orbitals, 2 runs (spin-polarised, light settings): 24 s (9 atoms, 2×2×2 k-mesh) and 44 s (18 atoms, 4 k-points) on 4 vCPUs (Intel Xeon).", "r²SCAN+U+rVV10 relaxation (9 atoms, 5×5×5 k-mesh, spin-polarised, 5 steps): 8 s on 16 vCPUs (Intel Xeon).", "r²SCAN+U+rVV10 single point (9 atoms, 5×5×5 k-mesh, light settings): 15 s on 4 vCPUs (Intel Xeon).", "r²SCAN+U+rVV10 single point with band energies (18 atoms, 216 k-points, bands at 66 k-points, spin-polarised): 58 s on 16 vCPUs (Intel Xeon).", "Together these used 69 vCPU-minutes."]}}